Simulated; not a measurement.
{"formula": "Cu2TiS4", "space_group": "Imma", "property": "Bader charges", "method": {"name": "r²SCAN, with Bader's analysis of the density", "program": "our DFT code", "known_error": "In our tests on over 100 crystals, our DFT code's and VASP's mean charges of an element differed by 0.01 e in the median, and by about 0.3 e at most, in perchlorates, where our DFT code's match a calculation with all the electrons."}, "notes": ["Sites are numbered by element in the order of the structure's list, and are given only where an element's atoms differ by 0.05 e or more.", "A Bader charge is not an oxidation state: in a salt it's usually smaller, and in an alloy it also counts how the atoms share the space.", "Our own script averages the atoms' charges, and gives any maximum of the density on a bond between two like atoms of a non-metal or metalloid to those atoms.", "Electrons between the atoms, as in an electride, count as an atom's unless the density has a maximum there.", "The remaining notes are on the crystal's structure and ground state.", "r²SCAN puts Cu's and Ag's filled d levels too high, so such a compound's gap is typically 0.6 to 1.1 eV too narrow, and can close."], "structure": {"cell": {"a": 6.658, "b": 6.868, "c": 10.884}, "sites": [["Cu", "4a", 0, 0, 0], ["Cu", "4e", 0, 0.25, 0.6007], ["Ti", "4c", 0.25, 0.25, 0.25], ["S", "8h", 0, 0.0055, 0.2667], ["S", "8i", 0.2227, 0.25, 0.0186]], "relaxed_in": "r²SCAN", "starting_structure": "a calculated one from the Alexandria database"}, "values": {"mean_charges_e": {"Cu": 0.69, "Ti": 1.85, "S": -0.81}, "charges_of_unlike_sites_e": {"Cu1": 0.73, "Cu2": 0.65, "S1": -0.92, "S2": -0.69}, "mean_basin_volumes_Å3": {"Cu": 12.3, "Ti": 8.8, "S": 22.8}}, "ground_state": {"method": "r²SCAN", "program": "our DFT code", "energy_above_hull_meV_per_atom": 46, "magnetic_order": "none"}, "run_times": {"this_property": ["Our DFT code, r²SCAN single point with Bader charges (14 atoms, 384 k-points): 15 s on 16 vCPUs (AMD EPYC)."]}}